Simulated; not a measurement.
{"formula": "Nb2Ni2GeSi", "space_group": "Pmc2_1", "property": "electric field gradients and quadrupole couplings", "method": {"name": "r²SCAN", "program": "our DFT code", "known_error": "In our tests on 74 crystals, 83 quadrupole couplings of various elements lay typically 10% from the measured ones, and within 25% four times in five, though small ones can be far off."}, "notes": ["The gradients are for atoms at rest. Vzz is the tensor's principal value of largest size. A coupling is the size of eQVzz/h, for the isotope's tabulated quadrupole moment Q (Stone, IAEA, INDC(NDS)-0833, 2021). A site's number counts its element's sites in the structure's order."], "caution": "Some of these results are doubtful; see the notes after them.", "values": {"sites": {"Nb1": {"Vzz_1e21_V_per_m2": -3.59, "asymmetry": 0.69, "Vzz_axis": "towards a neighbouring Ni", "isotope": "93Nb", "quadrupole_coupling_size_MHz": 27.8, "highest_NQR_line_MHz": 4.44}, "Nb2": {"Vzz_1e21_V_per_m2": 3.98, "asymmetry": 0.13, "Vzz_axis": "along a", "isotope": "93Nb", "quadrupole_coupling_size_MHz": 30.8, "highest_NQR_line_MHz": 5.13}, "Ni1": {"Vzz_1e21_V_per_m2": 2.11, "asymmetry": 0.25, "isotope": "61Ni", "quadrupole_coupling_size_MHz": 8.26, "highest_NQR_line_MHz": 4.17}, "Ni2": {"Vzz_1e21_V_per_m2": 1.94, "asymmetry": 0.52, "isotope": "61Ni", "quadrupole_coupling_size_MHz": 7.59, "highest_NQR_line_MHz": 3.96}, "Ge": {"Vzz_1e21_V_per_m2": 5.15, "asymmetry": 0.03, "isotope": "73Ge", "quadrupole_coupling_size_MHz": 24.4, "highest_NQR_line_MHz": 4.07}, "Si": {"Vzz_1e21_V_per_m2": 1.56, "asymmetry": 0.08}}}, "structure": {"cell": {"a": 3.707, "b": 7.119, "c": 6.26}, "sites": [["Nb", "2a", 0, 0.0724, 0], ["Nb", "2b", 0.5, 0.4239, 0.037], ["Ni", "2a", 0, 0.3108, 0.36], ["Ni", "2b", 0.5, 0.1743, 0.6688], ["Ge", "2a", 0, 0.3676, 0.7359], ["Si", "2b", 0.5, 0.1336, 0.2981]], "relaxed_in": "r²SCAN", "starting_structure": "a guess, made by putting other elements into another crystal's structure, and relaxing or resizing it with learned potentials"}, "ground_state": {"method": "r²SCAN", "program": "our DFT code", "energy_above_hull_meV_per_atom": 0, "magnetic_order": "none"}, "notes_on_the_results": {"notes": ["By Löwdin's projections, Nb1's d orbitals hold 4.41 electrons, and dxy + dx²−y² − (dxz + dyz)/2 − dz² is −0.07, with z along the axis of Vzz; Nb2's d orbitals hold 4.41 electrons, and dxy + dx²−y² − (dxz + dyz)/2 − dz² is +0.07, with z along the axis of Vzz. These counts move charge from anions to cations, so they compare only between sites with like neighbours, and to about 0.03 electron. A positive imbalance makes Vzz more positive, but uneven p orbitals, which aren't counted, often outweigh it.", "The gradient at Ni1 and Ni2 is less sure than the known error says. In our repeats of gradients over 0.3 × 10²¹ V/m² that passed our other checks, our DFT code's and VASP's sizes differed by over a quarter at 17 of 48 sites of Ni and 12 of 44 of Ir, against 4% of all others.", "At Ni1, Ni2, Ge and Si, a coarser mesh of k-points may change the gradient by up to a quarter, or by 0.04 × 10²¹ V/m² where it is small."]}, "run_times": {"this_property": ["Our DFT code, r²SCAN single point with electric field gradients (12 atoms, 1,120 k-points): 35 s on 16 vCPUs (AMD EPYC).", "Our DFT code, r²SCAN single point with electric field gradients (12 atoms, 540 k-points): 58 s on 4 vCPUs (AMD EPYC).", "Our DFT code, r²SCAN single point (12 atoms, 540 k-points): 83 s on 4 vCPUs (AMD EPYC).", "Together these used 19 vCPU-minutes."]}}